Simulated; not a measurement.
{"formula": "Na3BO3", "space_group": "P2_1/c", "property": "refractive index and optical absorption", "method": {"name": "r²SCAN by independent particles, moved to HSE06's gap, without excitons, local fields, phonons or spin–orbit coupling", "program": "dft", "known_error": "In our tests on 54 crystals with direct gaps over 1.2 eV, it missed the refractive index measured below the gap by 3% on average, while Abbe numbers were about a quarter too high, and absorption near the edge was often only half the measured."}, "notes": ["The remaining notes are on the crystal's structure and ground state.", "The gap in r²SCAN is typically 20 to 30% too narrow, by our tests."], "values": {"refractive_index_at_long_wavelengths": 1.52, "electronic_permittivity": 2.31, "refractive_index_at_589_nm": 1.53, "refractive_index_at_589_nm_by_polarisation": {"along b": 1.51, "at 61° from a": 1.54, "at 27° from c": 1.54}, "birefringence_at_long_wavelengths": 0.028, "birefringence_at_589_nm": 0.03, "abbe_number": 53, "onset_of_direct_absorption_at_1_per_μm_eV": 5.86, "onset_above_band_gap_eV": 1.03, "onset_of_direct_absorption_at_10_per_μm_eV": 6.61, "direct_absorption_at_589_nm_per_μm": 0, "efficiency_of_an_ideal_solar_cell_0.5_μm_thick_by_direct_absorption_percent": 0.0}, "structure": {"cell": {"a": 5.661, "b": 7.408, "c": 9.535, "beta": 123.45}, "sites": [["Na", "4e", 0.0471, 0.1503, 0.4292], ["Na", "4e", 0.2073, 0.5266, 0.4543], ["Na", "4e", 0.4019, 0.2197, 0.2763], ["B", "4e", 0.2795, 0.6608, 0.8461], ["O", "4e", 0.0589, 0.6484, 0.8702], ["O", "4e", 0.2521, 0.5828, 0.7058], ["O", "4e", 0.4853, 0.2331, 0.0473]], "relaxed_in": "r²SCAN", "starting_structure": "a measured one from the Crystallography Open Database"}, "ground_state": {"method": "r²SCAN", "program": "dft", "energy_above_hull_meV_per_atom": 0, "magnetic_order": "none"}, "notes_on_the_results": {"notes": ["Every transition is moved up by 1.10 eV, which makes the least direct gap 4.93 eV, as in HSE06. The band gap in HSE06 is 4.83 eV, and without phonons nothing is absorbed between the two.", "The transition across r²SCAN's least direct gap, at Γ, is forbidden or nearly so: its Kane energy 2|p|²/m is under 0.01 eV. The first transition at that point whose mean Kane energy is 1 eV or more lies 0.92 eV higher.", "Direct absorption that is under 1 per μm, but can still matter in a thick piece, begins at the least direct gap of 4.93 eV.", "Some polarisation reaches 1 per μm at 5.82 eV, and at 6.09 eV all of them do, a spread of 0.27 eV. The first polarisation lies at 4° from c and the last along b, 90° apart.", "Up to 12 eV, the mean ε₂, smoothed, has a peak of 3.2 at 9.8 eV.", "The onsets share the error of HSE06's gap. In our tests on crystals other than halides to which it gave 4 to 6 eV, HSE06 missed 14 measured band gaps by 0.4 eV on average, nearly always too narrow, and 28 edges of absorption by as much, either way."]}, "run_times": {"this_property": ["HSE06 single point (28 atoms, 16 k-points): 19 s on 16 vCPUs (Intel Xeon).", "r²SCAN single point with independent-particle optics, 2 runs (28 atoms, 48 k-points): 28 s (1 k-point for the optics, 46 empty bands) and 12 min (76 empty bands) on 4 vCPUs (AMD EPYC).", "Together these used 55 vCPU-minutes."]}}